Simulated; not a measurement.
{"title": "Selective deposition: Hf(OtBu)₄ [tetrakis(tert-butoxo)hafnium] on a layer of the inhibitor aniline on bare Ru(0001)", "layer": {"each_molecule_binds_by": "aniline → C₆H₆N* + ½ H₂", "molecules_in_the_full_cell": 3, "molecules_per_nm2": 1.9, "note": "The layer is taken as given here, whether or not it would form and last at a process's temperature."}, "notation": "A star marks what is bound to the surface, and an inhibitor's group is written as its formula in square brackets.", "series": [{"series": "Selective deposition: Hf(OtBu)₄ [tetrakis(tert-butoxo)hafnium] on a layer of aniline on each surface", "what_changes": "the surface"}, {"series": "Selective deposition: each precursor on a layer of aniline on bare Ru(0001)", "what_changes": "the precursor"}, {"series": "Selective deposition: Hf(OtBu)₄ [tetrakis(tert-butoxo)hafnium] on a layer of each inhibitor on bare Ru(0001)", "what_changes": "the inhibitor"}], "method": {"slab": "The slab was cut from the bulk crystal, with 4 atomic layers. The lowest 2 are held at the bulk's places. Its pattern was then repeated in a wider cell. Learned potentials proposed the layer's packing. For this record DFT relaxed all but the 50 held atoms of the slab's 139 (Ru₁₀₀C₁₈H₁₈N₃), in a periodic cell of 13.49 by 13.49 Å at 120° (1.57 nm²) that is 30 Å high. Those atoms and that height are the full layer's.", "dft": "Plane-wave PAW DFT, with a cutoff of 540 eV (around which the plane waves fade out), a 2×2 mesh of k-points shifted from Γ by 0.5 and 0.5 of a step, Gaussian smearing of 0.2 eV and a dipole correction. Each gas is one molecule in a box, at the same cutoff. Structures were converged on r²SCAN+rVV10's own forces, to 0.05 eV/Å, or at worst 0.1, unless a doubt says otherwise, by our optimiser, in which a learned potential only chooses the next point. Each energy is then a single point with a search for lower electronic states, magnetic ones included. The values in optB88-vdW and rev-vdW-DF2 are such single points on r²SCAN+rVV10's structures, and not those methods' own minima or saddles.", "search": "The structures were proposed by the potential PET-MAD (PET-MAD-S 1.6, learned from r²SCAN without spin), with D3(BJ) added. For binding, the whole precursor was dropped on the layer from up to 30 starts, and the lowest were briefly annealed with the layer. A reaction's own start counts as bound too, unless the potential's way in to it has a hump that would hinder it. A lower start behind such a hump is noted, or listed as a reaction if it binds by over 1.8 eV. Each search's energies count from the lowest, in DFT, of a few forms of the layer alone, among them any lower one that it had itself made. These reactions were searched, unless a note says otherwise: the sort that is fastest on the clean face and up to two others, at the roomiest places that the layer leaves, and the likeliest of a few sorts of attack on the inhibitor. For each, the precursor was lowered into the layer from up to 30 starts, held with its bonds half made, and annealed. The lowest structures were climbed to saddles, or scanned along those bonds. Where the top was low, the precursor was also drawn back out by stages, to look for a higher point on its way in. DFT then converged the best path's top and its products, but didn't follow the path between them. A saddle has a negative curvature in DFT along the reacting bonds, and may have soft unstable motions besides. Where none was reached, the top is a structure that springs held, without the springs' energy, which can lie above or below the true saddle. Where the way in has a top too, the values are for the one whose free energy at 500 K is estimated to be higher, and each rate takes whichever is higher by its own method and temperature. A second learned potential also annealed some of the best structures, and its structure is used where DFT found that clearly lower. A lower pose or path, or another reaction altogether, may exist.", "states": "All of these are r²SCAN+rVV10's, unless a key names another method. An atom's number is its place in the cell, and a bonded neighbour is any atom within about 1.3 times the sum of the covalent radii, which at a saddle can be a mere contact. Energies count from the surface before the step, with any arriving gas far away. The dipole is the whole cell's, and is positive where its positive end is on top. The room above a site is the mean distance to the inhibitors' nearest heavy atom from points 1.5, 3 and 4.5 Å above it, each counted up to 6 Å. Positions are those of the precursor and the atoms that hold it, with the vacuum along +z.", "rates": "Rates are by transition-state theory, from each named method's energies on r²SCAN+rVV10's structures, with a value for each temperature. The spread is the range of the methods' logarithms. rev-vdW-DF2 and optB88-vdW are close kin, so their agreement shows little. Gases are ideal, with their translation, rigid rotation, symmetry number and spin. Estimated vibrations come from a rule of ours, which turns a gas's rigid motions into soft vibrations and is fitted to calculated ones, so their prefactors are only typical ones. On 919 calculated states, most of them outside that fit, it misses the free energy's thermal part by 12% on average (about 13-fold in a rate at 280 °C), and by far more with bulky ligands, so it's shifted to match a like calculated state where there is one. For a bulky precursor that is bonded or reacting on an insulator's layer, that shift instead comes from fits of ours to how tightly its structure is held, made on about 4,000 calculated states. With each face left out in turn, they miss those states' thermal part by 5% on average (about threefold in a rate at 250 °C). They're less sure in the most crowded states, and at a top that is no saddle. On a conductor's layer the same fits are used, and are less sure, since they were made on insulators. They're corrected there by half of their mean miss on the clean face, for that precursor or else for others. Every site is taken to cover 0.2 nm², to match the calculated one, to ignore its neighbours and to trap each molecule that strikes it while it's empty. Desorption follows from that by detailed balance. “At once” marks a constant over kT/h, about 10¹³ s⁻¹, where this theory fails and no spread is given. A reaction's rate is how fast an unreacted site is converted for good, if that were its only reaction. A product can fall back until its by-product leaves, or until a further step uses it up, which is assumed to take a second. Only the time that a site spends unreacted is counted, so a rate can exceed that step's. An H atom that splits off an arriving molecule on a metal is assumed not to return. The rate includes the wait for a molecule, so it can't exceed the collisions, and methods that all reach that limit may still differ on the barrier. Tunnelling, other conformers and a weakly bound molecule's free gliding are left out, so the spread isn't the whole error. These are single steps on an ideal face, and not rates of growth."}, "known_errors": ["A second check judged r²SCAN+rVV10's mean errors by pass marks that we fixed beforehand. Its measurements are mostly of small molecules, and its desorptions mostly of weakly bound ones, near 200 K. The 55 free-energy barriers to desorption from metals were 22% off, mostly too high, which passes, but is no better than guessing one value for all (rev-vdW-DF2 was 30% off, mostly too low, and misses). Without Au and Ag r²SCAN+rVV10's error is 32%, which would miss. The 31 on bare oxides and graphite were 18% off, which passes (rev-vdW-DF2 was 29% off, and misses). The 20 prefactors of desorption were 1.5 decades off, mostly too high, which only just passes, but is no better than guessing one value for all. The 16 free-energy barriers to a first reaction on metals were 26% off, mostly too low, which misses (rev-vdW-DF2 was 26% off, mostly too low, and misses). The 14 free-energy barriers to a layer's decomposition on metals were 51% off, mostly too high, which misses, and is no better than guessing one value for all (rev-vdW-DF2 was 50% off, and misses). The worst was four times too high, in a perfect layer that left its fragments no free site, and 3 more layers gave no value. The 10 chances that a precursor reacts at a collision were 4.2 decades off, too high in 8, which misses, and is no better than guessing one value for all (rev-vdW-DF2 was 4.0 decades off, too high in 8, and misses). About half of those references are our estimates from the dose that saturates a face, whereas the calculation is for its best site. The 12 chances that H₂ or CH₄ reacts at a collision with a metal were 1.6 decades off, too high in 12, which passes (rev-vdW-DF2 was 1.0 decades off, too high in 10, and passes). The 43 full layers' densities were 27% off, which misses. On metals the outcome was right for 42 of 43 molecules that react on heating, and 18 of 27 that leave whole, which misses. Another 5 of its slowest cases hadn't ended. No rate was checked for a precursor of Mo, Ru or Hf, on a native oxide, or for any precursor on a layer.", "The layer is one packing in a small periodic cell, on an ideal slab, and a missing molecule repeats in every cell. A real layer has a range of gaps, and boundaries and dirt, and can spread aside to make room. A co-reactant can also change it, as by hydrolysing a silane's remaining ligands. So these numbers don't say whether a real film grows. No barrier in a layer has been checked against a measurement.", "Forty cases on layers were searched again, from another seed and with twice the effort. In r²SCAN+rVV10, 76 bound states moved by 0.06 eV on average (5% of the binding), and three were lower by 0.2 to 0.9 eV. 126 reactions' tops moved by 0.15 eV (13% of their mean distance from the gas's level): 12 were lower by 0.2 to 1.3 eV, and 14 higher by 0.2 to 1.0. Both searches share their potentials and their rules for sites, and can miss the same path.", "Outside the rates, energies are electronic ones, extrapolated to no smearing, with no zero-point, thermal or entropy terms and no spin–orbit coupling. They hold for this slab and coverage, and the slab's size wasn't varied for this case.", "These are calculated steps on ideal slabs, and no forecast of whether or where a film grows, even where the methods agree. A rule that we built on such steps called 22 of 50 published cases of selective deposition rightly (44%), where always saying “no selectivity” gets 25."], "on_the_full_layer": {"the_layer_alone": {"room_above_the_roomiest_site_Å": 3.2, "work_function_eV": 3.72, "dipole_e_Å": 1.22}, "binding": {"value": {"quantity": "adsorption energy of the whole precursor, which is negative where it binds", "eV": {"r²SCAN+rVV10": -1.32, "optB88-vdW": -1.45, "rev-vdW-DF2": -0.92}, "agreement": "The slab's 3 methods with dispersion agree on the sign, and span 0.53 eV, or 40% of r²SCAN+rVV10's value."}, "held_by": "bonding of its Hf to an inhibitor's N and hydrogen bonding of its O to an inhibitor's H", "shortest_distances_Å": {"its O to an inhibitor's H": 2.19, "its Hf to an inhibitor's N": 2.41}, "height_of_its_Hf_above_the_undisturbed_layer's_highest_heavy_atom_Å": 2.4, "bader_charge_of_the_bound_molecule_e": -0.08}, "reactions": [{"sort": "scission of its Hf–OtBu bond", "equation": "Hf(OtBu)₄ → Hf(OtBu)₃* + OtBu*", "outcome": "DFT converged a saddle, which in the learned potential leads from the whole precursor to the products. On the way in between the inhibitors, the potential found no hump that lay above both its own top of the reaction and a level 1.1 eV under the gas.", "values": [{"quantity": "energy of the saddle, from the layer and the gas apart", "eV": {"r²SCAN+rVV10": -0.66, "optB88-vdW": -0.59, "rev-vdW-DF2": -0.15}, "agreement": "The slab's 3 methods with dispersion agree on the sign, and span 0.51 eV, or 77% of r²SCAN+rVV10's value."}, {"quantity": "barrier, from the bound precursor to the saddle", "eV": {"r²SCAN+rVV10": 0.66, "optB88-vdW": 0.85, "rev-vdW-DF2": 0.77}, "agreement": "The slab's 3 methods with dispersion span 0.19 eV, or 29% of r²SCAN+rVV10's value."}, {"quantity": "that top less the same reaction's on the clean face, each from its own reactants apart, in its own cell and at its own best site, which needn't be the same one", "eV": {"r²SCAN+rVV10": 1.78, "optB88-vdW": 1.33, "rev-vdW-DF2": 1.51}, "agreement": "The slab's 3 methods with dispersion agree on the sign, and span 0.45 eV, or 25% of r²SCAN+rVV10's value."}, {"quantity": "reaction energy with all the products on the surface, from the layer and the gas apart", "eV": {"r²SCAN+rVV10": -0.98, "optB88-vdW": -0.99, "rev-vdW-DF2": -0.53}, "agreement": "The slab's 3 methods with dispersion agree on the sign, and span 0.46 eV, or 47% of r²SCAN+rVV10's value."}], "states": [{"state": "the reaction's top", "energy_eV": -0.66, "lengths_Å": {"Hf140–O187": 2.99, "O187–Ru77": 2.24}, "height_of_its_Hf_above_the_undisturbed_layer's_highest_heavy_atom_Å": 1.9, "bonded_neighbours_Å": {"Ru77": "O187 2.24, 9 Ru at 2.65 to 2.78", "O187": "C184 1.42, Ru77 2.24"}, "bader_charges_e": {"Ru77": 0.19, "Hf140": 2.61, "O187": -1.15}, "work_function_eV": 2.95, "dipole_e_Å": 1.88}, {"state": "the products on the surface", "energy_eV": -0.98, "lengths_Å": {"Hf140–O187": 5.28, "O187–Ru77": 2.23}, "height_of_its_Hf_above_the_undisturbed_layer's_highest_heavy_atom_Å": 2.1, "bonded_neighbours_Å": {"Ru77": "O187 2.23, 9 Ru at 2.58 to 2.73"}, "bader_charges_e": {"Ru77": 0.11, "Hf140": 2.58, "O187": -1.1}, "work_function_eV": 2.67, "dipole_e_Å": 2.13}]}, {"sort": "scission of one of its C–H bonds", "equation": "Hf(OtBu)₄ → C₁₆H₃₅HfO₄* + H*, by C–H scission", "outcome": "DFT converged a saddle, which in the learned potential leads from the whole precursor to the products. On the way in between the inhibitors, the potential found no hump that lay above both its own top of the reaction and a level 1.1 eV under the gas.", "values": [{"quantity": "energy of the saddle, from the layer and the gas apart", "eV": {"r²SCAN+rVV10": -0.27, "optB88-vdW": -0.18, "rev-vdW-DF2": 0.14}, "agreement": "The slab's 3 methods with dispersion disagree on the sign, and span 0.41 eV, or 152% of r²SCAN+rVV10's value."}, {"quantity": "barrier, from the bound precursor to the saddle", "eV": {"r²SCAN+rVV10": 1.05, "optB88-vdW": 1.26, "rev-vdW-DF2": 1.06}, "agreement": "The slab's 3 methods with dispersion span 0.21 eV, or 20% of r²SCAN+rVV10's value."}, {"quantity": "that top less the same reaction's on the clean face, each from its own reactants apart, in its own cell and at its own best site, which needn't be the same one", "eV": {"r²SCAN+rVV10": 2.05, "optB88-vdW": 1.53, "rev-vdW-DF2": 1.69}, "agreement": "The slab's 3 methods with dispersion agree on the sign, and span 0.52 eV, or 25% of r²SCAN+rVV10's value."}, {"quantity": "reaction energy with all the products on the surface, from the layer and the gas apart", "eV": {"r²SCAN+rVV10": -0.85, "optB88-vdW": -0.68, "rev-vdW-DF2": -0.36}, "agreement": "The slab's 3 methods with dispersion agree on the sign, and span 0.49 eV, or 58% of r²SCAN+rVV10's value."}], "states": [{"state": "the reaction's top", "energy_eV": -0.27, "lengths_Å": {"C185–H191": 1.62, "H191–Ru77": 1.7, "C185–Ru77": 2.29}, "height_of_its_Hf_above_the_undisturbed_layer's_highest_heavy_atom_Å": 2.9, "bonded_neighbours_Å": {"Ru77": "H191 1.70, C185 2.29, 9 Ru at 2.64 to 2.73", "H191": "Ru77 1.70"}, "bader_charges_e": {"Ru77": 0.1, "C185": -0.18, "H191": -0.07}, "work_function_eV": 3.21, "dipole_e_Å": 1.66}, {"state": "the products on the surface", "energy_eV": -0.85, "lengths_Å": {"C185–H191": 4.22, "H191–Ru77": 4.25, "C185–Ru77": 2.17}, "height_of_its_Hf_above_the_undisturbed_layer's_highest_heavy_atom_Å": 2.8, "bonded_neighbours_Å": {"Ru77": "C185 2.17, 9 Ru at 2.59 to 2.75", "H191": "Ru94 1.88, Ru93 1.89, Ru98 1.94"}, "bader_charges_e": {"Ru77": 0.13, "C185": -0.21, "H191": -0.29}, "work_function_eV": 3.19, "dipole_e_Å": 1.67}]}, {"sort": "an attack at the inhibitor's own N–H", "equation": "[C₆H₅N]H* + Hf(OtBu)₄ → [C₆H₅N]Hf(OtBu)₃* + tBuOH"}], "rates": {"celsius": [150, 250, 350], "gas_pressure_Pa": 10, "log10_collisions_with_a_site_per_second": [4.1, 4.0, 4.0], "the_whole_molecule": {"vibrations": "estimated", "entropy_of_adsorption_J_per_mol_K_at_250_C_and_1_bar": -290, "desorption": {"log10_prefactor_per_second_at_250_C": 23.0, "arrhenius_activation_energy_eV_at_250_C": {"r²SCAN+rVV10": 1.27, "optB88-vdW": 1.4}, "log10_rate_constant_per_second": {"r²SCAN+rVV10": [7.8, 10.7, 12.7], "rev-vdW-DF2": [12.6, "at once", "at once"], "optB88-vdW": [6.3, 9.5, 11.6], "spread": [6.3, null, null]}}, "log10_share_of_sites_taken_if_it_did_not_react": {"r²SCAN+rVV10": [-3.7, -6.7, -8.7], "rev-vdW-DF2": [-8.5, -10.6, -11.9], "optB88-vdW": [-2.2, -5.5, -7.6], "spread": [6.3, 5.1, 4.3]}}, "reactions": [{"equation": "Hf(OtBu)₄ → Hf(OtBu)₃* + OtBu*", "vibrations": "estimated", "over_its_transition_state_from_the_bound_molecule": {"log10_prefactor_per_second_at_250_C": 11.6, "log10_rate_constant_per_second": {"r²SCAN+rVV10": [3.9, 5.3, 6.4], "rev-vdW-DF2": [2.6, 4.3, 5.5], "optB88-vdW": [1.6, 3.5, 4.8], "spread": [2.3, 1.8, 1.6]}}, "log10_rate_per_site_per_second_if_it_were_the_only_reaction": {"r²SCAN+rVV10": [-7.2, -9.4, -10.9], "rev-vdW-DF2": [-12.5, -13.7, -14.5], "optB88-vdW": [-7.1, -9.3, -10.8], "spread": [5.4, 4.4, 3.7]}}, {"equation": "Hf(OtBu)₄ → C₁₆H₃₅HfO₄* + H*, by C–H scission", "vibrations": "estimated", "over_its_transition_state_from_the_bound_molecule": {"log10_prefactor_per_second_at_250_C": 13.2, "log10_rate_constant_per_second": {"r²SCAN+rVV10": [2.2, 4.3, 5.7], "rev-vdW-DF2": [2.1, 4.3, 5.7], "optB88-vdW": [-0.3, 2.3, 4.0], "spread": [2.5, 2.0, 1.7]}}, "log10_rate_per_site_per_second_if_it_were_the_only_reaction": {"r²SCAN+rVV10": [-1.5, -2.4, -2.9], "rev-vdW-DF2": [-6.4, -6.3, -6.2], "optB88-vdW": [-2.5, -3.2, -3.6], "spread": [4.9, 3.9, 3.3]}}, {"equation": "[C₆H₅N]H* + Hf(OtBu)₄ → [C₆H₅N]Hf(OtBu)₃* + tBuOH, where the inhibitor's group is in square brackets", "vibrations": "estimated", "over_its_transition_state_from_the_bound_molecule": {"log10_prefactor_per_second_at_250_C": 13.0, "arrhenius_activation_energy_eV_at_250_C": {"r²SCAN+rVV10": 0.58, "rev-vdW-DF2": 0.51, "optB88-vdW": 0.56}, "log10_rate_constant_per_second": {"r²SCAN+rVV10": [6.1, 7.5, 8.3], "rev-vdW-DF2": [6.9, 8.1, 8.9], "optB88-vdW": [6.3, 7.6, 8.5], "spread": [0.8, 0.6, 0.6]}}, "log10_reverse_rate_constant_per_second": {"r²SCAN+rVV10": [7.8, 8.8, 9.4], "rev-vdW-DF2": [8.3, 9.2, 9.8], "optB88-vdW": [8.1, 9.0, 9.7], "spread": [0.5, 0.4, 0.4]}, "desorption_of_its_by_product": {"log10_prefactor_per_second_at_250_C": 19.2, "arrhenius_activation_energy_eV_at_250_C": {"r²SCAN+rVV10": 0.68, "optB88-vdW": 0.71}, "log10_rate_constant_per_second": {"r²SCAN+rVV10": [11.0, 12.6, "at once"], "rev-vdW-DF2": ["at once", "at once", "at once"], "optB88-vdW": [10.6, 12.3, "at once"]}}, "log10_chance_that_a_colliding_molecule_reacts_before_it_leaves": {"r²SCAN+rVV10": [-1.6, -3.3, -4.3], "rev-vdW-DF2": [-5.7, -6.5, -7.1], "optB88-vdW": [-0.3, -1.9, -3.2], "spread": [5.4, 4.6, 3.9]}, "log10_rate_per_site_per_second_if_it_were_the_only_reaction": {"r²SCAN+rVV10": [2.4, 0.8, -0.3], "rev-vdW-DF2": [-1.6, -2.5, -3.1], "optB88-vdW": [3.8, 2.1, 0.8], "spread": [5.4, 4.6, 3.9]}}]}}, "run_times": ["annealing of the layer with the learned potential PET-MAD and D3(BJ), 2 runs (126 to 139 atoms): 431 to 497 s each on 16 vCPUs (AMD EPYC).", "search for the precursor's poses on the layer with the learned potential PET-MAD and D3(BJ), 2 runs (183 to 196 atoms): 898 to 1,299 s each on 16 vCPUs (AMD EPYC).", "search for the precursor's reaction in the layer with the learned potential PET-MAD and D3(BJ), 4 runs (183 to 196 atoms): 2,216 to 3,958 s each on 16 vCPUs (AMD EPYC, Intel Xeon).", "r²SCAN+rVV10 relaxation of a molecule in the DFT code, with the learned potential PET-MAD choosing the steps (57 atoms): 172 s on 16 vCPUs (AMD EPYC).", "r²SCAN+rVV10 single point of a molecule in the DFT code, with a search for lower electronic states (57 atoms): 72 s on 16 vCPUs (AMD EPYC).", "r²SCAN+rVV10 relaxation, with the learned potential PET-MAD choosing the steps, 14 runs (126 to 196 atoms): 87 to 1,313 s each on 16 vCPUs (AMD EPYC, Intel Xeon).", "anneals by molecular dynamics, and relaxations with a learned potential, and not DFT, 9 runs (183 to 196 atoms): 75 to 230 s each on one shared H100.", "r²SCAN+rVV10 single point, with a search for lower electronic states, 9 runs (126 to 196 atoms): 1,981 to 7,444 s each on 16 vCPUs (AMD EPYC, Intel Xeon).", "r²SCAN+rVV10 search for a saddle in the DFT code, with the learned potential PET-MAD choosing the steps, 7 runs (183 to 196 atoms): 497 to 1,998 s each on 16 vCPUs (AMD EPYC, Intel Xeon).", "a run of the DFT code that needed more memory, 5 runs (126 to 196 atoms): 825 to 3,309 s each on 16 vCPUs (AMD EPYC, Intel Xeon).", "r²SCAN+rVV10 single point, with a search for lower electronic states, 4 runs (196 atoms): 1,289 to 4,029 s each on 32 vCPUs (AMD EPYC, Intel Xeon).", "r²SCAN+rVV10 relaxation of a molecule in the DFT code, with the learned potential PET-MAD choosing the steps (15 atoms): 19 s on 8 vCPUs (AMD EPYC).", "r²SCAN+rVV10 single point of a molecule in the DFT code, with a search for lower electronic states (15 atoms): 23 s on 8 vCPUs (AMD EPYC).", "rev-vdW-DF2 single point, with a search for lower electronic states, 13 runs (126 to 196 atoms): 932 to 5,543 s each on 16 vCPUs (AMD EPYC, Intel Xeon).", "optB88-vdW single point, with a search for lower electronic states, 12 runs (139 to 196 atoms): 1,002 to 5,693 s each on 16 vCPUs (AMD EPYC, Intel Xeon).", "rev-vdW-DF2 single point of a molecule in the DFT code, with a search for lower electronic states (57 atoms): 38 s on 16 vCPUs (AMD EPYC).", "optB88-vdW single point of a molecule in the DFT code, with a search for lower electronic states (57 atoms): 37 s on 16 vCPUs (AMD EPYC).", "rev-vdW-DF2 single point of a molecule in the DFT code, with a search for lower electronic states (15 atoms): 16 s on 8 vCPUs (AMD EPYC).", "optB88-vdW single point of a molecule in the DFT code, with a search for lower electronic states (15 atoms): 22 s on 8 vCPUs (AMD EPYC).", "optB88-vdW single point, with a search for lower electronic states (126 atoms): 427 s on 32 vCPUs (AMD EPYC)."]}